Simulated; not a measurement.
{"formula": "ScTiAu4", "space_group": "P4/mmm", "property": "plasma frequency and Fermi velocity", "method": {"name": "r²SCAN", "program": "The DFT code and BoltzTraP2 26.3.1", "known_error": "In our tests on 28 metals, its plasma frequencies missed the measured ones by 13% in the median and were mostly too high, most of all in the magnets Fe and FeSn, at 1.7 and 2.6 times the measured."}, "notes": ["BoltzTraP2 interpolated the bands from 675 irreducible k-points. The sums over the Fermi surface are at 300 K, without spin–orbit coupling. The plasma frequency is Drude's, unscreened. All electrons are taken to have one mean free path λ, which isn't calculated. Correlations that make electrons heavier are left out.", "These are the figures of the magnetic order that is given, and can change much with that order.", "The remaining notes are on the crystal's structure and ground state.", "r²SCAN can give a metal moments that are too large, or that the real one lacks, and can choose the wrong order."], "caution": "The crystal's structure or ground state is in some doubt; see the notes after the results.", "structure": {"cell": {"a": 3.484, "c": 8.674}, "sites": [["Sc", "1a", 0, 0, 0], ["Ti", "1d", 0.5, 0.5, 0.5], ["Au", "2g", 0, 0, 0.3393], ["Au", "2h", 0.5, 0.5, 0.1678]], "relaxed_in": "r²SCAN", "starting_structure": "a calculated one from the Alexandria database"}, "values": {"plasma_frequency_eV": 2.86, "rms_fermi_velocity_1e5_m_per_s": 4.19, "resistivity_times_mean_free_path_1e-16_ohm_m2": 27.8, "lowest_plasma_frequency_eV": 1.15, "highest_plasma_frequency_eV": 3.41, "resistivity_times_mean_free_path_along_best_axis_1e-16_ohm_m2": 19.9, "resistivity_times_mean_free_path_along_worst_axis_1e-16_ohm_m2": 132}, "ground_state": {"method": "r²SCAN", "program": "dft", "energy_above_hull_meV_per_atom": 6, "magnetic_order": "antiferromagnetic", "kind_of_order_is_decided_in_this_method": false}, "notes_on_the_results": {"notes": ["The plasma frequency is 3.41 eV in the ab plane and 1.15 along c, with a root mean square of 2.86. On their own k-mesh, these sums have 0.31 states per eV and atom at the Fermi level.", "The resistivity times λ is 19.9 × 10⁻¹⁶ Ω m² in the ab plane and 132 along c, with a harmonic mean of 27.8.", "The remaining notes are on the crystal's structure and ground state.", "The magnetic order is undecided, since the lowest states are too close to rank with confidence."]}, "run_times": {"this_property": ["r²SCAN single point with band energies, 8 runs (12 atoms, 392 k-points, spin-polarised): from 22 s (bands at 56 k-points) to 57 s (bands at 320 k-points) on 16 vCPUs (AMD EPYC), summing to 5.6 min.", "BoltzTraP2, band interpolation and Boltzmann transport, 4 runs (12 atoms, 10 bands): from 5 s (56 irreducible k-points) to 8 s (675 irreducible k-points) on 4 vCPUs (AMD EPYC), summing to 23 s.", "Together these used 91 vCPU-minutes."]}}